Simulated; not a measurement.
{"formula": "C21H48N3NaZn", "space_group": "P1", "property": "effective masses", "method": {"name": "r²SCAN+rVV10 without spin–orbit coupling or phonons, as the bare bands' conductivity masses, averaged over each edge's carriers at 300 K", "program": "The DFT code and BoltzTraP2 26.3.1"}, "notes": ["A carrier's mass is the harmonic mean over directions.", "The distance to the next band is the least at one k-point, among the states within 0.1 eV of the edge.", "Values are capped at 50 mₑ. A heavier mass is only rough, and the interpolation's noise can make it far too light.", "Coordinates of k are in the reciprocal axes of the conventional cell.", "The remaining notes are on the crystal's structure and ground state.", "In a crystal of molecules, the gap in r²SCAN+rVV10 was typically 35 to 45% narrower than by G₀W₀ in our tests."], "caution": "Some of these results are doubtful; see the notes after them.", "structure": {"cell": {"a": 8.084, "b": 9.426, "c": 9.52, "alpha": 61.42, "beta": 78.82, "gamma": 74.48}, "sites": [["Na", "1a", 0.0123, 0.0036, -0.0059], ["Zn", "1a", 0.2472, 0.6098, 0.1367], ["C", "1a", 0.0321, 0.9282, 0.3689], ["C", "1a", 0.118, 0.3389, 0.7725], ["C", "1a", 0.157, 0.7976, 0.3264], ["C", "1a", 0.1682, 0.2854, 0.3873], ["C", "1a", 0.2888, 0.9042, 0.8096], ["C", "1a", 0.3239, 0.8556, 0.2437], ["C", "1a", 0.3274, 0.6353, 0.8104], ["C", "1a", 0.3204, 0.3676, 0.2952], ["C", "1a", 0.3509, 0.7191, 0.9063], ["C", "1a", 0.4361, 0.2612, 0.2195], ["C", "1a", 0.4225, 0.365, 0.4163], ["C", "1a", 0.5431, 0.6895, 0.9215], ["C", "1a", 0.6182, 0.0963, 0.916], ["C", "1a", 0.7895, 0.8182, 0.3523], ["C", "1a", 0.7846, 0.2905, 0.7153], ["C", "1a", 0.7977, 0.0337, 0.7147], ["C", "1a", 0.8079, 0.3758, 0.8086], ["C", "1a", 0.8535, 0.6425, 0.2087], ["C", "1a", 0.8626, 0.8737, 0.4495], ["C", "1a", 0.9256, 0.6932, 0.3102], ["C", "1a", 0.9639, 0.3808, -0.0058], ["N", "1a", 0.0808, 0.7565, 0.2271], ["N", "1a", 0.7804, 0.1151, 0.816], ["N", "1a", 0.9687, 0.306, 0.8894], ["H", "1a", 0.0855, 0.3353, 0.05], ["H", "1a", 0.0921, 0.9532, 0.4464], ["H", "1a", 0.1078, 0.4716, 0.6914], ["H", "1a", 0.0936, 0.2738, 0.3103], ["H", "1a", 0.0797, 0.3547, 0.4457], ["H", "1a", 0.1331, 0.2749, 0.6995], ["H", "1a", 0.1539, 0.9363, 0.782], ["H", "1a", 0.1885, 0.6874, 0.4427], ["H", "1a", 0.1922, 0.6584, 0.7887], ["H", "1a", 0.2342, 0.2954, 0.8358], ["H", "1a", 0.2122, 0.1592, 0.4815], ["H", "1a", 0.3006, 0.9672, 0.1292], ["H", "1a", 0.3051, 0.9735, 0.8698], ["H", "1a", 0.3633, 0.9531, 0.692], ["H", "1a", 0.3697, 0.2533, 0.1342], ["H", "1a", 0.3825, 0.8861, 0.3173], ["H", "1a", 0.3487, 0.4396, 0.4759], ["H", "1a", 0.3727, 0.5013, 0.8717], ["H", "1a", 0.4, 0.6813, 0.6911], ["H", "1a", 0.4177, 0.7612, 0.2183], ["H", "1a", 0.4601, 0.2376, 0.5115], ["H", "1a", 0.4787, 0.1332, 0.3118], ["H", "1a", 0.5527, 0.3084, 0.1553], ["H", "1a", 0.5076, 0.1532, 0.8415], ["H", "1a", 0.5418, 0.4105, 0.3601], ["H", "1a", 0.5693, 0.7552, 0.9808], ["H", "1a", 0.5988, 0.5591, 0.991], ["H", "1a", 0.6155, 0.7329, 0.8022], ["H", "1a", 0.6027, 0.153, 0.9955], ["H", "1a", 0.6159, 0.9658, 0.9902], ["H", "1a", 0.6766, 0.7647, 0.4187], ["H", "1a", 0.665, 0.3575, 0.6532], ["H", "1a", 0.6865, 0.0809, 0.6426], ["H", "1a", 0.7013, 0.3694, 0.9002], ["H", "1a", 0.7443, 0.9256, 0.2407], ["H", "1a", 0.7355, 0.5959, 0.2664], ["H", "1a", 0.7685, 0.9722, 0.4678], ["H", "1a", 0.8065, 0.9011, 0.789], ["H", "1a", 0.8004, 0.508, 0.7254], ["H", "1a", 0.8235, 0.7482, 0.0921], ["H", "1a", 0.8595, 0.3489, 0.0885], ["H", "1a", 0.886, 0.7702, 0.5692], ["H", "1a", 0.8893, 0.2991, 0.6218], ["H", "1a", 0.9138, 0.0541, 0.6332], ["H", "1a", 0.9437, 0.5164, 0.9275], ["H", "1a", 0.9466, 0.546, 0.1863], ["H", "1a", 0.9555, 0.5824, 0.4265], ["H", "1a", 1.0081, 0.0446, 0.2581]], "relaxed_in": "r²SCAN+rVV10", "starting_structure": "a measured one from the Crystallography Open Database"}, "values": {"electron_mass_mₑ": 2.4, "electron_masses_by_direction_mₑ": {"at 9° from [11−1]": 1.7, "at 14° from [1−10]": 2.9, "at 15° from [101]": 3.1}, "electron_density_of_states_mass_mₑ": 2.4, "effective_density_of_conduction_states_at_300_K_per_cm3": 9.1e+19, "conduction_bottom_at": "Γ", "distance_to_the_next_conduction_band_eV": 0.32, "hole_mass_mₑ": 3.3, "hole_masses_by_direction_mₑ": {"along [01−1]": 1.1, "at 9° from [1−1−1]": "over 50", "at 22° from a": "over 50"}, "hole_density_of_states_mass_mₑ": 8.2, "effective_density_of_valence_states_at_300_K_per_cm3": 5.9e+20, "valence_top_at": "zone-boundary point k = (0.5, 0, 0)", "distance_to_the_next_valence_band_eV": 0.49}, "ground_state": {"method": "r²SCAN+rVV10", "program": "dft", "energy_above_hull_meV_per_atom": 105, "magnetic_order": "none"}, "notes_on_the_results": {"notes": ["The valence band comes within 0.02 eV of its top at Γ too.", "Holes, whose edge lies at the zone-boundary point k = (0.5, 0, 0): 1.11 mₑ along [01−1], 100 at 9° from [1−1−1] and 480 at 22° from a, with a harmonic mean of 3.30. Their band comes within 0.02 eV of that edge at Γ, where the gap counts as direct. Their density-of-states mass, with all bands and valleys, is 8.22 mₑ. At the edge's own wavevector, the next band lies 0.61 eV lower. Among the states within 0.1 eV of the edge, that vertical distance falls to about 0.49 eV.", "The remaining notes are on the crystal's structure and ground state.", "Its volume ends 7% smaller than in the measured structure from which it began. The calculation leaves out thermal and zero-point expansion."], "on_the_method": {"known_error": "We have no test on crystals of molecules or on bands as narrow as its holes', whose masses depend strongly on the functional, and whose real carriers often hop as small polarons."}}, "run_times": {"this_property": ["r²SCAN+rVV10 single point with band energies, 5 runs (74 atoms, 18 k-points): from 65 s (bands at 272 k-points) to 3.4 min (bands at 320 k-points) on 16 vCPUs, summing to 11 min.", "BoltzTraP2, band interpolation and Boltzmann transport (74 atoms, 4 bands, 574 irreducible k-points): 7 s on 4 vCPUs (AMD EPYC).", "Together these used 3.0 vCPU-hours."]}}